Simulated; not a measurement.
{"defect": "N in place of O", "place": "9.7 Å from the electrode's outer plane at interface 2, in the amorphous ZrO₂", "stack": "amorphous ZrO₂ between TiN(001) electrodes with 5.2 more O per nm²", "series": ["N in place of O, in a stack of amorphous ZrO₂ between TiN(001) electrodes with 5.2 more O per nm², by its depth", "Impurities in place of O in the middle of the oxide, in a stack of amorphous ZrO₂ between TiN(001) electrodes with 5.2 more O per nm², by the element", "N in place of O in the middle of the oxide, for amorphous ZrO₂ between electrodes, by the electrode"], "model": "The clean cell has 298 atoms and an area of 116 Å², with sides of 10.8 and 10.8 Å. It repeats the electrode and the oxide with no vacuum, so it's a shorted capacitor with two interfaces, whose outer planes of metal are 19.7 Å apart. The electrode is 5 atomic planes of rock-salt TiN(001). It has r²SCAN's lattice. The oxide has 6 O atoms beyond its formula for each interface. So thin a glass lies partly in layers along the electrodes. The learned potential PET-MAD melted the oxide and cooled it over 19 ps to its bulk's density, with springs that kept the electrode whole and the layers from mixing. r²SCAN took the lowest of 3 such stacks, tried 28 local disturbances on it (none of the last round lowered it by over 0.06 eV), and relaxed its atoms and period. It is one model, and a real interface has many structures. A barrier comes from a straight line through the oxide's inner potentials, extended towards the metal, though in a glass they can bend. ", "method": "Plane-wave PAW DFT, with waves that fade out about a cutoff of 510 eV and end at 561, a shifted 2×2×1 k-mesh and 0.2 eV of Gaussian smearing, extrapolated to none. The meta-GGA r²SCAN and the screened hybrid HSE06 each relaxed all the atoms, and the meta-GGA LAK is a single point on r²SCAN's structures. Each functional's last run had a search for lower electronic states, and a free spin unless a note says otherwise. A hybrid gives the oxide the widest gap of these, and is the least suited to the metal. The learned potential PET-MAD relaxed 27 starts at this site. r²SCAN relaxed 3 of the resulting forms, and then the lowest with its ions moved as for a higher and a lower charge. HSE06 began from r²SCAN's lowest, from any near rival of another charge, and with those moves if a level lay near the Fermi level. Before r²SCAN's lowest form was chosen, another learned potential relaxed 64 distortions of the best so far, and r²SCAN relaxed 1 of the new forms that it gave. The lattice is the clean stack's. Every formation energy includes r²SCAN's step to a 4×4×1 mesh, which is −0.07 eV. The oxide's band edges are its bulk's in the same functional, lined up by the potential at its inner atoms. A glass's lie in the tails of its bands. The cell is neutral, so any charge on the defect comes from the electrodes, whose Fermi level sets it. Every value is for this cell's 8.6 × 10¹³ defects per cm², with no correction to a lone defect. Inside the oxide that density favours smaller charges, lowers a positive defect's levels and raises a negative one's. No value has vibrations or temperature.", "known_errors": "Against 10 measured barriers for electrons, in stacks with stoichiometric interfaces, HSE06 was 1.34 eV off on average (42% of their size), mostly too low. That failed our check, as it did no better between like cases than predicting no change. Against 8 measured barriers for electrons, in stacks with oxidised interfaces, HSE06 was 0.80 eV off on average (25% of their size), mostly too low. That failed our check, as it did no better between like cases than predicting no change. A defect's shift of the barrier had the measured sign in 9 of 9 cases in HSE06, as a median over sites, though 7 of those medians were under 0.1 eV. No formation energy or size of a shift was checked. Where this model's barriers differ from a real gate's, a defect inside the oxide can take another charge there, and its energy differs by about its charge times that. In r²SCAN, doubling the cell's area (at one k-point) lowered the formation energies of charged defects inside the oxide by 0.07 to 0.21 eV in HfO₂ (four cases, averaging 3.5% of their mean size) and by 0.4 to 0.5 eV in SiO₂ (three, 23%). It moved two in amorphous Al₂O₃ by −0.1 and +0.7 eV, the second of which had rebuilt the small cell's glass, and two at an interface by up to 0.06 eV. A harder search, from other random starts, agreed within 0.02 eV in 22 of 23 sampled cases, and lowered one O vacancy in a glass by 1.4 eV (23%). Both used only PET-MAD. Further starts from another learned potential lowered 5 of 50 cases by over 0.1 eV, by a median of 0.4 eV (19%) and up to 4.8, and the method says whether this case had those. No search annealed, so a lower form can still be missed, above all in a glass.", "conventions": "A formation energy exchanges atoms with N₂ molecules and O₂ molecules. Edges and peaks count from the Fermi level, and the near atoms' places from the defect, with z rising through the oxide from interface 1 to 2. The barrier runs from the Fermi level to the oxide's conduction edge, and HSE06's is for its own relaxed stack. The bands' shift fades towards a far electrode because the two are shorted. A peak is one in the density of Kohn–Sham states on the oxide's atoms near the defect, between −5 and +2.8 eV, and isn't a charge transition level. An orbital of both spins that lay wholly on those atoms would count as two states. The defect's charge state counts from the clean site, and is inferred from the count of electrons, the spin and the electrode's gain of Bader electrons, where those agree. Other charge states are given if they were found within 0.7 eV in r²SCAN, or 0.35 in HSE06. The electrode's gain is a tenth to four fifths of the charge, since the oxide's polarisation offsets part of it, and its outer layer can take part.", "the_site_in_the_clean_stack_in_r²SCAN": [{"atom": "O216", "bonds_angstrom": ["Zr 2.08", "Zr 2.17", "Zr 2.25", "Zr 2.30"], "bader_charge": -1.33}], "inferred_charge_state": {"HSE06": "−1", "LAK": "−1", "r²SCAN": "−1"}, "electron_barrier_of_the_clean_interface_eV": {"HSE06": 1.86, "LAK": 1.61, "r²SCAN": 1.62}, "agreement_of_the_functionals": {"formation_energy": "the same sign in all, with a spread of 0.12 eV, or 3% of its mean size"}, "relaxed_structure": {"HSE06": {"bonds_angstrom": {"N299": {"Zr206": 2.08, "Zr187": 2.11, "Zr212": 2.2, "Zr263": 2.36}}, "new_bonds_between_host_atoms_angstrom": {"Zr135–O282": 2.18, "O164–Zr201": 2.2}, "broken_bonds_angstrom": {"O142–Zr173": 2.95, "O164–Zr212": 3.09, "Zr183–O259": 2.89}, "largest_move_of_a_host_atom_angstrom": {"within 5 Å": 1.0, "beyond": 0.22}, "near_atoms_angstrom": {"N299": [0.0, 0.0, 0.0], "Zr206": [-1.47, -1.12, -0.96], "Zr187": [-0.95, 1.52, 1.12], "Zr212": [1.29, -1.43, 1.07], "Zr263": [1.81, 1.33, -0.71], "O164": [1.17, 1.64, 1.43], "O282": [0.4, -2.49, -0.41], "O131": [2.83, -0.18, 0.39], "O185": [0.33, 2.89, -0.38], "O165": [-2.91, -0.28, 0.22], "O174": [0.73, 1.48, -2.53], "O142": [0.91, -0.53, 2.92], "O180": [-2.22, 0.47, -2.14], "O196": [-2.21, 2.37, -0.23], "O259": [-1.44, 0.63, 2.9], "Zr224": [-0.98, 2.64, -2.07], "O188": [0.16, -2.85, 2.3]}}, "r²SCAN": {"bonds_angstrom": {"N299": {"Zr206": 2.08, "Zr187": 2.13, "Zr212": 2.25, "Zr263": 2.32}}, "new_bonds_between_host_atoms_angstrom": {"Zr135–O282": 2.2, "O164–Zr201": 2.21, "Zr183–O193": 2.71}, "broken_bonds_angstrom": {"O142–Zr173": 2.9, "O164–Zr212": 3.11}, "largest_move_of_a_host_atom_angstrom": {"within 5 Å": 0.98, "beyond": 0.24}}}, "other_minima_without_the_electronic_search": {"HSE06": [{"eV_higher": 0.61, "bonded_to": "five Zr"}], "r²SCAN": [{"eV_higher": 0.34, "bonded_to": "four Zr"}, {"eV_higher": 0.55, "bonded_to": "five Zr"}, {"eV_higher": 1.69, "bonded_to": "four Zr and one O"}]}, "electrons": {"HSE06": {"oxide_edges_nearest_the_defect_in_the_clean_stack_eV": {"valence": -3.13, "conduction": 1.93}, "those_edges_as_the_layer_of_defects_shifts_them_eV": {"valence": -2.82, "conduction": 2.24}, "peaks_that_it_adds_in_that_gap": [{"eV": -2.47, "state": "filled", "states_on_the_near_atoms": 1.5, "mostly_on": ["N299", "O282", "O164"]}], "bader_electrons_gained_by_the_electrode": -0.33, "bader_charges": {"N299": -1.73, "Zr206": 2.65, "Zr187": 2.6, "Zr212": 2.65, "Zr263": 2.69}, "their_changes_from_the_clean_stack": {"Zr206": -0.06, "Zr187": -0.08, "Zr212": -0.04, "Zr263": -0.04}, "spin_on_the_near_atoms_muB": 0.0, "shift_of_the_oxide's_bands_eV_by_distance_from_that_interface": {"4 Å": 0.17, "7 Å": 0.28, "10 Å": 0.28, "13 Å": 0.2, "16 Å": 0.14}}, "LAK": {"oxide_edges_nearest_the_defect_in_the_clean_stack_eV": {"valence": -2.4, "conduction": 1.69}, "those_edges_as_the_layer_of_defects_shifts_them_eV": {"valence": -2.13, "conduction": 1.96}, "peaks_that_it_adds_in_that_gap": [{"eV": -1.78, "state": "filled", "states_on_the_near_atoms": 1.5, "mostly_on": ["N299", "O282", "O164"]}], "bader_electrons_gained_by_the_electrode": -0.34, "bader_charges": {"N299": -1.73, "Zr206": 2.64, "Zr187": 2.58, "Zr212": 2.64, "Zr263": 2.68}, "their_changes_from_the_clean_stack": {"Zr206": -0.07, "Zr187": -0.09, "Zr212": -0.03, "Zr263": -0.04}, "spin_on_the_near_atoms_muB": 0.0, "shift_of_the_oxide's_bands_eV_by_distance_from_that_interface": {"4 Å": 0.17, "7 Å": 0.27, "10 Å": 0.26, "13 Å": 0.19, "16 Å": 0.15}}, "r²SCAN": {"oxide_edges_nearest_the_defect_in_the_clean_stack_eV": {"valence": -2.3, "conduction": 1.7}, "those_edges_as_the_layer_of_defects_shifts_them_eV": {"valence": -2.01, "conduction": 1.98}, "peaks_that_it_adds_in_that_gap": [{"eV": -1.66, "state": "filled", "states_on_the_near_atoms": 1.5, "mostly_on": ["N299", "O282", "O164"]}], "bader_electrons_gained_by_the_electrode": -0.31, "bader_charges": {"N299": -1.7, "Zr206": 2.61, "Zr187": 2.55, "Zr212": 2.61, "Zr263": 2.64}, "their_changes_from_the_clean_stack": {"Zr206": -0.06, "Zr187": -0.09, "Zr212": -0.03, "Zr263": -0.04}, "spin_on_the_near_atoms_muB": 0.0, "shift_of_the_oxide's_bands_eV_by_distance_from_that_interface": {"4 Å": 0.16, "7 Å": 0.27, "10 Å": 0.26, "13 Å": 0.19, "16 Å": 0.14}}}, "run_times": ["search of the defect's forms with the learned potential PET-MAD (298 atoms): 383 s on 16 vCPUs (AMD EPYC).", "relaxation with r²SCAN (298 atoms): 122 s on 16 vCPUs (AMD EPYC).", "single point with r²SCAN, 4 runs (298 atoms): 236 to 1,497 s each on 32 vCPUs (AMD EPYC, AMD EPYC 9755).", "relaxation with r²SCAN, 6 runs (298 atoms): 378 to 1,636 s each on 32 vCPUs (AMD EPYC, AMD EPYC 9755).", "relaxations with a learned potential, and not DFT (298 atoms): 19 s on one shared H100.", "single point with r²SCAN (298 atoms): 19 s on one H100.", "single point with HSE06, 2 runs (298 atoms): 178 s each on one H200.", "relaxation with HSE06 (298 atoms): 37 s on one H200.", "relaxation with HSE06, 2 runs (298 atoms): 58 to 78 s each on one H100.", "single point with HSE06 (298 atoms): 189 s on one H100.", "single point with LAK (298 atoms): 547 s on 32 vCPUs (AMD EPYC).", "single point with LAK, 2 runs (298 atoms): 49 to 50 s each on one H100."]}